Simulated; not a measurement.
{"formula": "LaCrFe11", "space_group": "Imm2", "property": "magnetic ground state among collinear orders", "method": {"name": "r²SCAN", "program": "dft", "known_error": "On metals of V to Ni other than oxides and halides in our tests, it told rightly whether a magnet has a net moment or is an antiferromagnet in 82 of 96, made strong magnets' net moments 14% too large on average, and gave moments to 13 of 22 that have no magnetic order. Its competing phases and elements may have used any of our builds. Put on one zero, their energies agreed within 0.13 meV per atom in nine of ten, but about one magnetic run in fifty ended in another state."}, "notes": ["The moments are spins alone, and a site's is that within a sphere whose radius is about 0.4 of its atom's shortest bond.", "A label such as Fe1 counts that element's sites, in the structure's order.", "Moments that are too large can reverse the polarisation's sign, as they do in iron.", "r²SCAN puts the magnetic metals Cr, Fe and Co too low in energy beside many of their compounds, so one that has been made can seem unstable, most of all where that element is among its competing phases.", "In our tests r²SCAN made most magnetic metals' net moments too large, a few by over half. A weak moment can be several times too large, and even a large one may not be real."], "caution": "Some of these results are doubtful; see the notes after them.", "structure": {"cell": {"a": 4.797, "b": 8.587, "c": 8.708}, "sites": [["La", "2a", 0, 0, 0], ["Cr", "2a", 0, 0, 0.3698], ["Fe", "2a", 0, 0, 0.6436], ["Fe", "2b", 0, 0.5, 0.2677], ["Fe", "2b", 0, 0.5, 0.7431], ["Fe", "4d", 0, 0.2778, 0.5092], ["Fe", "4d", 0, 0.359, 0.0092], ["Fe", "8e", 0.248, 0.2487, 0.7555]], "relaxed_in": "r²SCAN", "starting_structure": "a guess, made by putting other elements into another crystal's structure, and relaxing or resizing it with learned potentials"}, "values": {"magnetic_order": "ferrimagnetic", "kind_of_order_is_decided_in_this_method": true, "net_moment_μB_per_formula_unit": 24.72, "magnetisation_T": 1.61, "site_moments_μB": {"La": -0.34, "Cr": -3.01, "Fe1": 2.86, "Fe2": 2.82, "Fe3": 2.76, "Fe4": 2.87, "Fe5": 2.93, "Fe6": 2.63}, "spin_polarisation_at_fermi_level_percent": -47, "list_of_orders": [{"order": "the ground state's order (spins opposed in none of the Fe6–Fe6 pairs at 2.38 Å, all of the Cr–Fe1 pairs at 2.38 Å, none of the Fe5–Fe5 pairs at 2.42 Å, none of the Fe2–Fe6 pairs at 2.46 Å, none of the Fe3–Fe6 pairs at 2.47 Å and none of the Fe4–Fe6 pairs at 2.53 Å)", "energy_meV_per_magnetic_atom": 0}, {"order": "spins opposed in none of the Fe6–Fe6 pairs at 2.38 Å, all of the Cr–Fe1 pairs at 2.38 Å, none of the Fe5–Fe5 pairs at 2.42 Å, all of the Fe2–Fe6 pairs at 2.46 Å, none of the Fe3–Fe6 pairs at 2.47 Å and none of the Fe4–Fe6 pairs at 2.53 Å", "energy_meV_per_magnetic_atom": 93}, {"order": "spins opposed in none of the Fe6–Fe6 pairs at 2.38 Å, all of the Cr–Fe1 pairs at 2.38 Å, none of the Fe5–Fe5 pairs at 2.42 Å, none of the Fe2–Fe6 pairs at 2.46 Å, all of the Fe3–Fe6 pairs at 2.47 Å and none of the Fe4–Fe6 pairs at 2.53 Å", "energy_meV_per_magnetic_atom": 98}, {"order": "spins opposed in all of the Fe6–Fe6 pairs at 2.38 Å, none of the Cr–Fe1 pairs at 2.38 Å, none of the Fe5–Fe5 pairs at 2.42 Å, half of the Fe2–Fe6 pairs at 2.46 Å, half of the Fe3–Fe6 pairs at 2.47 Å and half of the Fe4–Fe6 pairs at 2.53 Å (1.8 μB on Cr)", "energy_meV_per_magnetic_atom": 333}]}, "ground_state": {"method": "r²SCAN", "program": "dft", "energy_above_hull_meV_per_atom": 85}, "notes_on_the_results": {"notes": ["By their coarse meshes of k-points, the list's energies can be several meV off.", "The polarisation is averaged over about 0.1 eV, and is negative since it favours the minority spin.", "Spins are opposed in all of the Cr–Fe1 pairs at 2.38 Å and in none of the Fe6–Fe6 pairs at 2.42 Å.", "This is the lowest state found from 59 collinear starts. The list's distances and energies, per Cr or Fe atom, are from rougher runs with fewer k-points, on the structure relaxed from parallel spins. Some spins of a parallel start turned over by themselves, so there is no relaxed parallel state to compare with. The list leaves out further states, from +118 up."]}}